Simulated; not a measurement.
{"formula": "Y4Zr3O12", "space_group": "P-1", "property": "point defect", "of": {"defect": "Al on Zr's site", "site": ["Zr", "1a", 0, 0, 0]}, "method": {"name": "HSE06 supercell at one k-point, with the atoms held where r²SCAN left them after a search in PBEsol, and corrected for its size", "program": "VASP 6.6.1, with our DFT code for the band gap and the permittivities, and pydefect 0.10.1 for the correction", "known_error": "Only two deep acceptors' levels were checked, which were 0.06 and 0.13 eV deeper than measured."}, "notes": ["This Al has no valence electron left to give once the defect's charge is −1, so at +1 the further holes are on the host's atoms. Only the nearest neighbours are listed, so longer bonds may be left out.", "The remaining notes are on the crystal's structure and ground state.", "The gap in r²SCAN is typically 20 to 30% too narrow, by our tests."], "caution": "Some of these results are doubtful; see the notes after them.", "values": {"host_band_gap_eV": 5.83, "stable_charges": [1, -1], "further_charges_may_be_stable": true, "transition_levels": [{"charges": "+1/-1", "above_valence_band_eV": 1.37, "below_conduction_band_eV": 4.45}]}, "structure": {"cell": {"a": 6.318, "b": 6.37, "c": 6.552, "alpha": 99.88, "beta": 98.48, "gamma": 99.61}, "sites": [["Y", "2i", 0.3027, 0.1345, 0.6097], ["Y", "2i", 0.3871, 0.6996, 0.8659], ["Zr", "1a", 0, 0, 0], ["Zr", "2i", 0.1518, 0.6025, 0.3301], ["O", "2i", 0.0224, 0.6788, 0.8823], ["O", "2i", 0.0787, 0.9126, 0.3046], ["O", "2i", 0.1716, 0.4303, 0.5746], ["O", "2i", 0.3138, 0.0662, 0.9406], ["O", "2i", 0.4114, 0.8115, 0.5657], ["O", "2i", 0.4137, 0.5837, 0.1795]], "relaxed_in": "r²SCAN", "starting_structure": "a calculated one from the Materials Project"}, "ground_state": {"method": "r²SCAN", "program": "our DFT code", "energy_above_hull_meV_per_atom": 0, "magnetic_order": "none"}, "notes_on_the_results": {"notes": ["Charges from +3 to −1 were calculated, in a supercell of 76 atoms whose images lie 9.7 Å apart. There, at one mean-value k-point, away from Γ, VASP relaxed 20 defect structures with PBEsol, and then, with r²SCAN, the best at each charge that the defect held. A relaxation stops, often at its first step in the second functional, once it is predicted to gain under 4 meV more in the first or 8 meV in the second, and that gain is counted. One that runs out of steps may have up to 50 meV left. The size correction (after Kumagai and Oba) uses a static permittivity of 17 to 22 by axis. Of two sites it is on the one that is lowest at a charge of −1, by 0.41 eV in PBEsol. Its other charges were started only there, and on another site its levels may differ.", "VASP then ran HSE06 on four of the defect's structures and on the perfect cell, with the atoms held. Those are the states that were stable in r²SCAN or might become so, and the hybrid hasn't tested any other charge. The valence-band top is the perfect cell's highest level, moved by r²SCAN's step from its k-point to the true top, and the gap of 5.8 eV is HSE06's by our DFT code.", "A charge of +2 isn't counted, since in r²SCAN the last carrier at +2 lies on the host, and is repelled by the defect.", "As the Fermi level rises through the gap, the defect's charge seems to go from +2 to +1, then −1. (+2/+1) isn't settled, and came out 0.07 eV above the valence-band top and 5.75 eV below the conduction-band bottom. (+1/−1) lies 1.37 eV above the valence-band top and 4.45 eV below the conduction-band bottom. It takes more than one electron at once (negative U), and there the charge 0 lies 0.19 eV higher.", "Counting from the valence-band top, the study from r²SCAN's energies, in the same gap, has (+2/+1) at 0.55 eV; (+1/0) at 1.24 eV; (0/−1) at 1.27 eV. Not all of that study's levels are settled.", "At a charge of −1, it has 5 O at 1.90 to 1.99 Å, where Zr had 6 O at 2.06 to 2.17 Å (of which 1 O is now 2.59 Å away), and lies 0.3 Å off the site. At a charge of +1, it has 5 O at 1.78 to 2.01 Å, where Zr had 6 O at 2.06 to 2.17 Å (of which 1 O is now 2.74 Å away), and lies 0.5 Å off the site, and one O atom has moved 1.0 Å towards the defect's site, and two O have formed a bond of 1.54 Å. At a charge of +2, with one unpaired electron and 77% of the atoms' spin on four O, it has 6 O at 1.78 to 2.07 Å, where Zr had 6 O at 2.06 to 2.17 Å, and lies 0.3 Å off the site, and one O atom has moved 0.8 Å towards the defect's site, and two O have formed a bond of 1.48 Å.", "At a charge of +2, HSE06 leaves a force of 1.9 eV/Å, net of any in the perfect cell, on an atom, so that state might gain up to some tenths of an eV by relaxing.", "That near the valence-band top, and at so high a charge, (+2/+1) may not lie in the gap at all, given the error of the correction for the cell's size.", "HSE06 often makes so wide a gap too narrow, by a few tenths of an eV or, in the widest, by over 2 eV, so levels may lie further from one edge or both than is given, and one just inside the true gap may be missed."]}, "run_times": {"this_property": ["Our DFT code, r²SCAN single point (19 atoms, 48 k-points): 14 s on 4 vCPUs (Intel Xeon).", "Our DFT code, HSE06 single point with band energies (19 atoms, 3×3×3 k-mesh, bands at 8 k-points): 1.9 min on 16 vCPUs (Intel Xeon).", "Our DFT code, r²SCAN single point with band energies (19 atoms, 100 k-points, bands at 4 k-points): 33 s on 4 vCPUs (Intel Xeon Platinum 8488C).", "Our DFT code, r²SCAN DFPT Γ-point phonons, permittivity and Born charges with their ground state (19 atoms, 48 k-points, further k-points of its own for the field's response): 32 s on 16 vCPUs (AMD EPYC).", "pydefect, finite-size charge corrections, 24 runs: 1 to 4 s each on 4 vCPUs (AMD EPYC), summing to 54 s.", "Its runs, timed or not, include those on the perfect crystal, and the semilocal search for the defect's structures."]}}